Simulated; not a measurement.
{"formula": "Ca2Ni3Cu", "space_group": "R-3m", "property": "optical response and colour of a metal", "method": {"name": "r²SCAN", "program": "dft", "known_error": "In our tests on 21 metals, its reflectance near 633 nm missed the measured one by 4 percentage points in the median, but by 19 to 28 in copper, TiN and AuAl₂, and in an earlier test by 38 in VN."}, "notes": ["The spectrum is that of independent particles, without local fields or spin–orbit coupling. The free electrons' damping isn't calculated, but taken as 0.1 eV. The transitions between bands are smeared by 0.1 eV, and their lifetimes, which would smooth peaks and dips, are left out.", "A reflectance is a flat surface's at normal incidence, and the colour is that of its mirror reflection in daylight. They and ε are means over polarisations. The film is free-standing and has that mean ε, and the sunlight is AM1.5G. The sphere is far smaller than the wavelength, and a value for a range is a mean over photon energy.", "The lowest plasmon is taken as the first energy at which ε₁ rises through zero with an ε₂ under 2, or under 5 if that zero is sharp. The strongest peak of energy loss can lie far higher. Over 8 eV ε₁ often grazes zero, so the plasmon can be many eV wide, and another zero could have counted. Its energy hasn't been tested against measurement."], "structure": {"cell": {"a": 5.086, "c": 12.388}, "sites": [["Ca", "6c", 0, 0, 0.376], ["Ni", "9d", 0.5, 0, 0.5], ["Cu", "3a", 0, 0, 0]], "relaxed_in": "r²SCAN", "starting_structure": "a calculated one from the Alexandria database"}, "values": {"unscreened_plasma_energy_of_free_electrons_eV": 3.6, "least_unscreened_plasma_energy_over_polarisations_eV": 3.49, "polarisation_of_plasmon_and_onset": "none, as they are those of the mean ε", "lowest_plasmon_eV": 9.1, "interband_onset_eV": null, "reflectance_percent": {"450 nm": 50, "550 nm": 56, "633 nm": 63, "650 nm": 63}, "permittivity_at_633_nm": {"ε1": -8.2, "ε2": 16}, "interband_ε2": {"0.5 eV": 44, "0.75 eV": 57, "1 eV": 46, "1.25 eV": 32, "1.5 eV": 25, "2 eV": 15, "3 eV": 9.8, "5 eV": 5.4}, "plasmonic_quality_−ε1/ε2_at_633_nm": 0.51, "colour_CIELAB": {"L*": 80, "a*": 2, "b*": 6, "C*": 7}, "sunlight_absorbed_by_an_opaque_piece_percent": 38, "daylight_through_a_10_nm_film_percent": 31, "width_of_hyperbolic_range_eV": 0.0, "absorption_of_a_small_sphere_in_water_um2_per_um3": {"400 to 700 nm": 22, "700 to 1350 nm": 4.8}, "mean_interband_ε2_from_800_to_2500_nm": 41}, "ground_state": {"method": "r²SCAN", "program": "dft", "energy_above_hull_meV_per_atom": 5, "magnetic_order": "none"}, "notes_on_the_results": {"notes": ["The free electrons' plasma energy is 3.60 eV (3.5 across c and 3.8 along c). The mean ε₁ first rises through zero at 0.56 eV, but with an ε₂ of 53 that is too damped to count as a plasmon. The lowest zero that is sharp, or has little loss, is the plasmon at 9.10 eV.", "Up to 8 eV, the mean ε₂ of the transitions between bands has a local peak of 57 at 0.8 eV. It is already over 1 at 0.3 eV, the lowest energy that is looked at, so no onset is given. A clear window, in which it stays under 1 just above the plasmon, is looked for only where the plasmon lies under 5 eV.", "The absorption of a small sphere of it in water has no strong, clear peak between 0.5 and 5 eV, but rises to 99 μm² per μm³ by 5 eV. The sphere's plasmon needs ε₁ near −3.5 and a small ε₂.", "From 1.00 eV to 1.25 eV, ε₁ is negative for one polarisation and positive for another, and that is the widest of several such stretches. But to count as hyperbolic it has to be larger in size than ε₂ in both, and no such range is 0.05 eV wide. Within that stretch it comes nearest at 1.12 eV, where ε is −19 + 41i across c and 4.6 + 33i along c."]}, "run_times": {"this_property": ["r²SCAN single point with independent-particle optics (6 atoms, 9×9×9 k-mesh, 101 bands, k·p interpolation between the k-points): 74 s on 4 vCPUs (AMD EPYC)."]}}